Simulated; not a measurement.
{"formula": "BaV2O5", "space_group": "Pmmn", "property": "electric field gradients and quadrupole couplings", "method": {"name": "r²SCAN+U (U = 1 eV on V)", "program": "dft", "known_error": "In our tests on 74 crystals, none a known magnet or with a U, 83 quadrupole couplings lay typically 10% from the measured ones, but small ones can be far off, and in four salts with nearly degenerate d orbitals Fe's Mössbauer splittings were mostly 1.6 to 3 times too large."}, "notes": ["The gradients are for atoms at rest. Vzz is the tensor's principal value of largest size. A coupling is the size of eQVzz/h, for the isotope's tabulated quadrupole moment Q (Stone, IAEA, INDC(NDS)-0833, 2021). A site's number counts its element's sites in the structure's order.", "The gradients are those of the magnetic state, whose order, uneven filling of the orbitals or slight distortion can give a site a gradient or an asymmetry that the structure's symmetry forbids. Where it makes a site's atoms differ, the largest is given. An NQR line leaves out the hyperfine field of that order, which would split it.", "The remaining notes are on the crystal's structure and ground state.", "r²SCAN+U can choose the wrong magnetic order, or give one to a crystal that really has none.", "A U can give moments to a compound with one d electron that really has none, as it does the metal SrVO₃, and VO₂, whose ions really pair."], "caution": "The crystal's structure or ground state is in some doubt; see the notes after the results.", "values": {"sites": {"Ba": {"Vzz_1e21_V_per_m2": 8.74, "asymmetry": 0.75, "isotope": "137Ba", "quadrupole_coupling_size_MHz": 49.9, "highest_NQR_line_MHz": 27.2}, "V": {"Vzz_1e21_V_per_m2": 8.56, "asymmetry": 0.69, "Vzz_axis": "along c (towards a neighbouring O)", "isotope": "51V", "quadrupole_coupling_size_MHz": 10.8, "highest_NQR_line_MHz": 2.19}, "O1": {"Vzz_1e21_V_per_m2": -6.53, "asymmetry": 0.47, "isotope": "17O", "quadrupole_coupling_size_MHz": 4.04, "highest_NQR_line_MHz": 1.17}, "O2": {"Vzz_1e21_V_per_m2": -2.79, "asymmetry": 0.78, "isotope": "17O", "quadrupole_coupling_size_MHz": 1.73, "highest_NQR_line_MHz": 0.475}, "O3": {"Vzz_1e21_V_per_m2": -1.06, "asymmetry": 0.3, "isotope": "17O", "quadrupole_coupling_size_MHz": 0.655, "highest_NQR_line_MHz": 0.193}}}, "structure": {"origin_choice": 2, "cell": {"a": 3.852, "b": 10.876, "c": 5.546}, "sites": [["Ba", "2a", 0.25, 0.25, 0.112], ["V", "4e", 0.25, 0.5947, 0.4026], ["O", "2b", 0.25, 0.75, 0.5597], ["O", "4e", 0.25, 0.0739, 0.506], ["O", "4e", 0.25, 0.6086, 0.1066]], "relaxed_in": "r²SCAN+U (U = 1 eV on V)", "starting_structure": "a guess, made by putting other elements into another crystal's structure, and relaxing or resizing it with learned potentials"}, "ground_state": {"method": "r²SCAN+U", "program": "dft", "energy_above_hull_meV_per_atom": 37, "magnetic_order": "antiferromagnetic"}, "notes_on_the_results": {"notes": ["By Löwdin's projections, V's d orbitals hold 3.26 electrons, and dxy + dx²−y² − (dxz + dyz)/2 − dz² is +0.43, with z along the axis of Vzz. These counts move charge from anions to cations, so they compare only between sites with like neighbours, and to about 0.03 electron. A positive imbalance makes Vzz more positive, but uneven p orbitals, which aren't counted, often outweigh it.", "The remaining notes are on the crystal's structure and ground state.", "The electrons with a U may settle in several states, and this is the lowest that a search found in this cell."]}, "run_times": {"this_property": ["r²SCAN+U single point with electric field gradients (16 atoms, 180 k-points, spin-polarised): 21 s on 16 vCPUs (AMD EPYC).", "r²SCAN+U single point (16 atoms, 180 k-points, spin-polarised): 30 s on 16 vCPUs (AMD EPYC).", "Together these used 14 vCPU-minutes."]}}